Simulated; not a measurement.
{"formula": "Nb2Mn3Ru", "space_group": "C2/m", "property": "magnetic ordering temperature, exchange couplings and magnons", "method": {"name": "r²SCAN linear response, with a classical Monte Carlo", "program": "The DFT code and UppASD 6.0.2"}, "notes": ["The spins are turned slightly, with all the electrons free to relax, and the energy is mapped on E = −Σ J e·e over pairs of unit vectors, so a positive J favours parallel spins.", "The response is on a k-mesh of 500 points, with 132 empty bands and a smearing of 0.1 eV.", "The model leaves out anisotropy, which can hold a collinear order against a small gain.", "The Curie–Weiss temperature is much rougher than an ordering temperature, and can have the wrong sign where couplings compete.", "A coupling's neighbours are the number of such pairs that an atom of its first site has, on average.", "An element's sites are numbered as they come in the structure.", "The remaining notes are on the crystal's structure and ground state.", "A non-collinear magnetic order, of which none was calculated, may be lower.", "r²SCAN can give a metal moments that are too large, or that the real one lacks, and can choose the wrong order.", "r²SCAN's large moments on Mn made several metals' volumes over 5% too large in our tests."], "caution": "Some of these results are doubtful; see the notes after them.", "structure": {"cell": {"a": 8.609, "b": 5.001, "c": 5.052, "beta": 124.94}, "sites": [["Nb", "4i", 0.3754, 0, 0.6279], ["Mn", "2a", 0, 0, 0], ["Mn", "4e", 0.25, 0.25, 0], ["Ru", "2c", 0, 0, 0.5]], "relaxed_in": "r²SCAN", "starting_structure": "a calculated one from the Alexandria database"}, "values": {"neel_temperature_K": null, "mean_field_temperature_K": null, "curie_weiss_temperature_K": -1020, "model_keeps_the_order": false, "magnon_bandwidth_meV": null, "mean_spins_with_what_they_induce_μB": {"Mn1": 2.51, "Mn2": 2.44}, "chief_couplings": [{"pair": "Mn1–Mn2", "distance_Å": 2.49, "neighbours": 1, "spins": "opposed", "J_meV": -73.6}, {"pair": "Mn1–Mn2", "distance_Å": 2.49, "neighbours": 2, "spins": "opposed", "J_meV": -36.5}, {"pair": "Mn1–Mn2", "distance_Å": 2.49, "neighbours": 1, "spins": "parallel", "J_meV": -3.4}, {"pair": "Mn1–Mn2", "distance_Å": 4.39, "neighbours": 3, "spins": "opposed", "J_meV": -22.3}, {"pair": "Mn1–Mn2", "distance_Å": 4.39, "neighbours": 1, "spins": "parallel", "J_meV": -9.1}, {"pair": "Mn2–Mn2", "distance_Å": 2.5, "neighbours": 1, "spins": "opposed", "J_meV": -73.6}, {"pair": "Mn2–Mn2", "distance_Å": 2.5, "neighbours": 1, "spins": "parallel", "J_meV": -3.4}, {"pair": "Mn2–Mn2", "distance_Å": 4.38, "neighbours": 1, "spins": "opposed", "J_meV": -22.8}, {"pair": "Mn2–Mn2", "distance_Å": 4.38, "neighbours": 1, "spins": "parallel", "J_meV": -9.1}, {"pair": "Mn2–Mn2", "distance_Å": 4.98, "neighbours": 4, "spins": "half opposed", "J_meV": {"from": -18.5, "to": 8.4}}, {"pair": "Mn2–Mn2", "distance_Å": 5.04, "neighbours": 2, "spins": "half opposed", "J_meV": 29.4}, {"pair": "Mn2–Mn2", "distance_Å": 5.04, "neighbours": 4, "spins": "25% opposed", "J_meV": -13.6}, {"pair": "Mn1–Mn1", "distance_Å": 5.04, "neighbours": 2, "spins": "parallel", "J_meV": 25.5}, {"pair": "Mn1–Mn1", "distance_Å": 5.04, "neighbours": 4, "spins": "half opposed", "J_meV": -13.8}]}, "ground_state": {"method": "r²SCAN", "program": "dft", "energy_above_hull_meV_per_atom": 31, "magnetic_order": "antiferromagnetic"}, "notes_on_the_results": {"notes": ["With all its spins parallel, the crystal lies 78 meV per spin above this order in r²SCAN, which is far less than in the model. So its spins don't follow the model, and none of these values can be relied on.", "In this calculation it is a metal.", "All of one atom's couplings add up to: Mn1 +232, Mn2 +93.2 meV. In such a sum each counts as positive where it favours this order. The model fades them out between 7 and 14 Å, and each sum is of the faded ones, though the chief couplings are given whole. Pairs that the crystal's symmetry relates have different couplings in this order, which no Heisenberg model on a rigid lattice would give. One cause may be that the order strains the cell, so that the pairs' lengths differ from those listed by up to 0.08 Å. The couplings are therefore averaged, and then add up to: Mn1 +179, Mn2 +4.40 meV. In the model, parallel spins lie 163 meV per spin above this order, with the structure held.", "Cooled in UppASD, the model ends in a spiral or canted state, 59 meV per spin below this order. That gain is 65.2% of the cooled state's energy. In that state the Mn1–Mn2 pairs at 2.49 Å that are opposed in this order have a mean cosine of −0.45, and the Mn2–Mn2 pairs at 5.04 Å that are opposed in this order have a mean cosine of +0.60. That is for the averaged couplings. With those that were calculated, a small turn lowers this order's energy markedly, so a canted state or another order may lie lower.", "In a classical Monte Carlo (UppASD) the cooled state orders at 415 K, against 714 K in mean field. Since that state isn't the collinear order that was calculated, neither of its temperatures is given as a value. Couplings from small turns may not hold so far from the calculated order, so they suggest only that turning some spins would lower it.", "The remaining notes are on the crystal's structure and ground state.", "The crystal's structure is within 0.1 Å of space group R-3m.", "The crystal lies 31 meV per atom above another structure of this formula, one from OQMD in space group P6_3/mmc.", "In its magnetic order, a distortion strains the crystal by up to 0.7% and shifts atoms by up to 0.07 Å, which is averaged out in the structure that is given."]}, "run_times": {"this_property": ["r²SCAN single point (12 atoms, 100 k-points, spin-polarised, light settings): 17 s on 4 vCPUs (AMD EPYC).", "r²SCAN single point with exchange couplings (12 atoms, 500 k-points, spin-polarised): 1.7 h on 16 vCPUs (Intel Xeon).", "UppASD, classical Heisenberg Monte Carlo temperature scan with the model's ground state (6 spins and 1,154 couplings per cell, supercells of some thousands of spins): 51 s on 16 vCPUs (AMD EPYC).", "Together these used 27 vCPU-hours."]}}